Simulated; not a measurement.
{"formula": "CaPt2Bi2", "space_group": "P2_1/m", "property": "electric field gradients and quadrupole couplings", "method": {"name": "r²SCAN+rVV10", "program": "dft", "known_error": "These runs use's own PAW data, which differ from the ground state's."}, "notes": ["Spin–orbit coupling is left out, which can move the gradients at and beside Pt and Bi. In our tests it moved some heavy elements' by next to nothing, and Bi's in Bi₂Se₃ by over half."], "caution": "Some of these results are doubtful; see the notes after them.", "structure": {"cell": {"a": 5.296, "b": 4.568, "c": 10.426, "beta": 103.85}, "sites": [["Ca", "2e", 0.1066, 0.25, 0.2772], ["Pt", "2e", 0.6992, 0.25, 0.8751], ["Pt", "2e", 0.8361, 0.25, 0.4954], ["Bi", "2e", 0.24, 0.25, 0.9679], ["Bi", "2e", 0.4037, 0.25, 0.6203]], "relaxed_in": "r²SCAN+rVV10", "starting_structure": "a calculated one from the Alexandria database"}, "values": {"sites": {"Ca": {"Vzz_1e21_V_per_m2": 4.64, "asymmetry": 0.44, "isotope": "43Ca", "quadrupole_coupling_size_MHz": 4.58, "highest_NQR_line_MHz": 0.962}, "Pt1": {"Vzz_1e21_V_per_m2": 5.52, "asymmetry": 0.75}, "Pt2": {"Vzz_1e21_V_per_m2": -16.5, "asymmetry": 0.98}, "Bi1": {"Vzz_1e21_V_per_m2": -23.8, "asymmetry": 0.36, "Vzz_axis": "at 55° to its shortest bond (to Pt)", "isotope": "209Bi", "quadrupole_coupling_size_MHz": 243, "highest_NQR_line_MHz": 40.1}, "Bi2": {"Vzz_1e21_V_per_m2": 36.3, "asymmetry": 0.03, "Vzz_axis": "at 65° to its shortest bond (to Pt)", "isotope": "209Bi", "quadrupole_coupling_size_MHz": 370, "highest_NQR_line_MHz": 61.7}}}, "ground_state": {"method": "r²SCAN+rVV10", "program": "dft", "energy_above_hull_meV_per_atom": 102, "magnetic_order": "none"}, "notes_on_the_results": {"notes": ["The gradients are for atoms at rest. Vzz is the tensor's principal value of largest size. A coupling is the size of eQVzz/h, for the isotope's tabulated quadrupole moment Q (Stone, IAEA, INDC(NDS)-0833, 2021, and for Bi arXiv:2503.19488). A site's number counts its element's sites in the structure's order.", "By Löwdin's projections in the DFT code, Bi1's p orbital along the axis of Vzz holds 1.21 electrons, and the two across it 1.05 each on average; Bi2's p orbital along the axis of Vzz holds 1.03 electrons, and the two across it 1.17 each on average. These counts move charge from anions to cations, so they compare only between sites with like neighbours, and to about 0.03 electron. In our tests an imbalance of under 0.2 electron followed the gradient poorly.", "The gradient at Pt1 and Pt2 is what is left of large parts that cancel.", "At Ca, Pt1 and Pt2, a coarser mesh of k-points may change the gradient by up to a quarter, or by 0.04 × 10²¹ V/m² where it is small.", "We haven't compared a gradient at Pt1 and Pt2 with measurement, so the known error doesn't cover it.", "Where the asymmetry is near 1, Vzz's sign and axis say little."]}, "run_times": {"this_property": ["r²SCAN+rVV10 single point with electric field gradients (10 atoms, 1,638 k-points): 2.0 min on 16 vCPUs (Intel Xeon).", "r²SCAN+rVV10 single point with electric field gradients on a coarser k-mesh as a check (10 atoms, 768 k-points): 2.4 min on 4 vCPUs (Intel Xeon).", "r²SCAN+rVV10 single point (10 atoms, 396 k-points): 16 s on 16 vCPUs (AMD EPYC).", "Together these used 45 vCPU-minutes."]}}